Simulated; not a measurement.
{"formula": "Pt4Ag2Au5", "space_group": "P-1", "property": "orbital make-up of the electronic states", "method": {"name": "r²SCAN, with Löwdin's projections of the states", "program": "our DFT code", "known_error": "In our tests on 61 crystals, our DFT code and VASP agreed within 0.05 eV on a centre and 1 point on a share nine times in ten, but another choice of orbitals often changes a share by 10 to 60% of itself, and typically moves a centre by 0.1 eV, or by 0.3 for an early metal's d and 0.7 for a metal's p."}, "notes": ["Our DFT code projects the states on free atoms' orbitals, made orthogonal by Löwdin's method, and our own script averages over energy, so counts and shares are approximate.", "A shell's centre is the mean energy of the middle 80% of its filled states, over all its element's atoms, and its marks are the means around their 10% and 90% points. Its count includes its share of the bonds, so a formally empty shell has one too.", "Energies are from the Fermi level, and states are counted down to −12 eV. A shell may have gaps between its marks, so its centre is a mean and needn't be a level. Weight in a distant band can pull a mark far out, and the centre too.", "Densities of states are of both spins, and are converged to about 5%, except beside narrow peaks and in dips. Those at the Fermi level are averaged over about 0.1 eV, so beside a steep edge they take in its tail.", "The rest of the states lies in shells that aren't named, such as most elements' outer s, or in no orbital, as between the atoms. Most metals' empty p shells aren't projected on, so their neighbours' counts and shares take in part of that weight.", "These states are calculated without spin–orbit coupling, which would split Au 5d and Pt 5d."], "values": {"filled_shells": {"Pt 5d": {"electrons_per_atom": 9.1, "centre_eV": -2.69, "lower_mark_eV": -5.6, "upper_mark_eV": -0.7}, "Ag 4d": {"electrons_per_atom": 9.8, "centre_eV": -4.4, "lower_mark_eV": -6.1, "upper_mark_eV": -2.3}, "Au 5d": {"electrons_per_atom": 9.7, "centre_eV": -4.22, "lower_mark_eV": -6.2, "upper_mark_eV": -1.9}}, "states_at_the_fermi_level_per_eV_per_atom": 0.38, "mean_states_per_eV_per_atom_in_ranges_from_the_fermi_level": {"−1.5 to 0 eV": 1.0, "−0.3 to 0 eV": 0.39, "0 to 0.3 eV": 0.37, "0 to 1.5 eV": 0.31}, "shares_at_the_fermi_level_percent": {"Pt 5d": 56, "Au 5d": 12, "Ag 4d": 2, "the rest": 29}, "states_at_the_fermi_level_per_eV_per_atom_of_its_element": {"Pt 5d": 0.58, "Ag 4d": 0.05, "Au 5d": 0.099}}, "structure": {"cell": {"a": 4.893, "b": 5.037, "c": 7.551, "alpha": 90.36, "beta": 96.03, "gamma": 99.67}, "sites": [["Pt", "2i", 0.1847, 0.3645, 0.7394], ["Pt", "2i", 0.2701, 0.5415, 0.0857], ["Ag", "2i", 0.4563, 0.9068, 0.8169], ["Au", "1a", 0, 0, 0], ["Au", "2i", 0.0878, 0.1848, 0.3693], ["Au", "2i", 0.3618, 0.7215, 0.4451]], "relaxed_in": "r²SCAN", "starting_structure": "a calculated one from the Alexandria database"}, "ground_state": {"method": "r²SCAN", "program": "our DFT code", "energy_above_hull_meV_per_atom": 21, "magnetic_order": "none"}, "notes_on_the_results": {"notes": ["Within 1.5 eV of the Fermi level the density of states, per eV and atom and averaged over about 0.1 eV, is highest (1.40) at −1.00 eV. Within 1.5 eV of the Fermi level it is lowest (0.29) at +1.35 eV."]}, "run_times": {"this_property": ["Our DFT code, r²SCAN single point with density of states (11 atoms, 280 k-points, 1,638-point k-mesh for the density of states): 49 s on 16 vCPUs (AMD EPYC)."]}}